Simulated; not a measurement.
{"formula": "Fe5CoRh2", "space_group": "I4/mmm", "property": "relaxed structure and formation energy", "method": {"name": "r²SCAN", "program": "our DFT code", "known_error": "On magnetic metals in our tests, it missed measured formation enthalpies by 0.08 eV per atom and volumes by 2% on average. Its competing phases and elements may have used any of our builds. Put on one zero, their energies agreed within 0.13 meV per atom in nine of ten, but about one magnetic run in fifty ended in another state."}, "notes": ["A learned potential took the relaxation's first steps, and DFT finished it. No distortion of lower symmetry was looked for, except any that an order of spins or orbitals brings, so the crystal may be unstable against one.", "The hull is built from a list of measured and predicted phases of these elements, in the same method. Most of those were relaxed by a learned potential and then loosely by DFT, which in a few left the potential's cell as it was.", "In our tests the cohesive energies of 22 transition metals missed by 0.4 eV per atom on average, and a compound carries its elements' errors in proportion.", "The states at the Fermi level are averaged over about 0.1 eV.", "A label such as Fe1 counts that element's sites, in the structure's order.", "The formation energy is relative to ferromagnetic bcc Fe, ferromagnetic fcc Co (lower in r²SCAN than its usual form) and fcc Rh.", "Our list of phases has no other structure of this formula, so none was compared.", "r²SCAN puts the magnetic metals Cr, Fe and Co too low in energy beside many of their compounds, so one that has been made can seem unstable, most of all where that element is among its competing phases. In our tests, the formation energies of CoSb, Co₂P, Zr₂Co, HfCo₂, FeGe, FeSi and Cr₃Si lay about 0.1 to 0.2 eV per atom above measured ones, but those of Pt's alloys with Cr or Fe (CrPt₃, FePt, FePt₃ and Fe₃Pt) lay about as far below.", "The calculation leaves out spin–orbit coupling, which is strong on Rh, and can change or remove the moments, and with them the order and any gap.", "r²SCAN can give a metal moments that are too large, or that the real one lacks, and can choose the wrong order."], "values": {"formation_energy_eV_per_atom": -0.201, "energy_above_hull_meV_per_atom": 2, "cohesive_energy_eV_per_atom": 5.07, "band_gap_eV": 0.0, "states_at_fermi_level_per_eV_per_atom": 0.21, "unenhanced_sommerfeld_coefficient_mJ_per_K2_per_mol_of_atoms": 0.48, "density_g_per_cm3": 9.05, "volume_Å3_per_atom": 12.48, "magnetic_order": "ferromagnetic", "kind_of_order_is_decided_in_this_method": true, "net_moment_μB_per_formula_unit": 18.68, "dimensions_of_bonding": 3, "is_polar": false, "nearest_neighbours_Å": {"Fe–Co": 2.49, "Fe–Fe": 2.49, "Fe–Rh": 2.57}, "neighbours": {"Fe1": "8 Fe at 2.49 Å, 4 Co at 2.92 Å and 2 Rh at 2.94 Å", "Fe2": "7 Fe (2 at 2.49, 1 at 2.78 and 4 at 2.92 Å), 2 Co at 2.49 Å and 4 Rh (2 at 2.57 and 2 at 2.58 Å)", "Co": "12 Fe (8 at 2.49 and 4 at 2.92 Å) and 2 Rh at 2.93 Å", "Rh": "9 Fe (4 at 2.57, 4 at 2.58 and 1 at 2.94 Å), 4 Rh at 2.92 Å and 1 Co at 2.93 Å"}, "lowest_mixture_of_other_formulas": [{"formula": "Fe5Rh3", "space_group": "Cmmm", "share_of_atoms": 0.571, "formation_energy_eV_per_atom": -0.212, "structure_is_from": "Alexandria"}, {"formula": "Fe9Co7", "space_group": "Pm-3m", "share_of_atoms": 0.286, "formation_energy_eV_per_atom": -0.205, "structure_is_from": "the Materials Project"}, {"formula": "Fe3Rh", "space_group": "P4/mmm", "share_of_atoms": 0.143, "formation_energy_eV_per_atom": -0.165, "structure_is_from": "Alexandria"}], "energy_above_that_mixture_meV_per_atom": 2}, "structure": {"cell": {"a": 4.124, "c": 11.74}, "sites": [["Fe", "2a", 0, 0, 0], ["Fe", "8g", 0, 0.5, 0.1186], ["Co", "2b", 0, 0, 0.5], ["Rh", "4e", 0, 0, 0.2507]], "relaxed_in": "r²SCAN", "before_relaxation": {"source": "a calculated one from the Alexandria database", "space_group": "I4/mmm", "cell": {"a": 4.142, "c": 11.786}, "sites": [["Fe", "2a", 0, 0, 0], ["Fe", "8g", 0, 0.5, 0.1171], ["Co", "2b", 0, 0, 0.5], ["Rh", "4e", 0, 0, 0.2506]]}}, "repeats": [{"of": "relaxation and ground state", "report": ["VASP relaxed Fe₅CoRh₂ again in r²SCAN, from our DFT code's structure but with its own starting spins, with VASP's own PAW files and energies of the elements. Our DFT code's values are in brackets.", "It has space group I4/mmm, with a = 4.122 Å (4.124 Å), c = 11.736 Å (11.740 Å), and no atom shifted by more than 0.001 Å within the cell.", "Formation energy: −0.200 eV per atom (−0.201).", "Volume: 12.47 Å³ per atom (12.48).", "Gap: 0.00 eV (0.00).", "Net moment: 18.75 μB per formula unit (18.68).", "Largest site moment: 3.22 μB (3.22).", "Magnetism: ferromagnetic, with a net moment of 18.75 μB per formula unit (μ₀M = 2.191 T). The moments within atomic spheres, whose radii are about 0.4 of each atom's shortest bond and so grow with it, are Fe1 2.68, Fe2 3.22, Co 1.98, Rh 0.99 μB.", "This is the lowest state found from 22 collinear starts. On the structure relaxed from parallel spins, rougher runs with fewer k-points give the states these energies in meV per Fe or Co atom, by the share of pairs that are opposed: parallel, 0; none of Fe1–Fe2 at 2.48 Å, all of Fe2–Fe2 at 3.09 Å and all of Co–Fe1 at 5.87 Å, +95; half of Fe1–Fe2 at 2.48 Å, none of Fe2–Fe2 at 3.09 Å and none of Co–Fe1 at 5.87 Å (1.5 μB on Co), +298; all of Fe1–Fe2 at 2.48 Å, none of Fe2–Fe2 at 3.09 Å and all of Co–Fe1 at 5.87 Å, +310. With each relaxed and with the full k-points, the best other state lies 87 meV per Fe or Co atom higher. The list leaves out further states, from +327 up."], "run_times": {"this_calculation": ["The learned potential PET-OMat, finite-difference Hessian to precondition DFT's relaxation, 5 runs: from 9 s to 12 s (both of those: 8 atoms) on 4 vCPUs, summing to 49 s."]}}], "notes_on_the_results": {"notes": ["The relaxed crystal is itself among the listed phases, one from Alexandria.", "Its electrons could fill whole bands, but these overlap the next by at least 1.86 eV."]}, "run_times": {"relaxation_and_ground_state": ["The learned potential PET-OMat, first guess at the structure, which DFT may not use (8 atoms): 15 s on 4 vCPUs (AMD EPYC).", "Our DFT code, r²SCAN single point, 10 runs (8 atoms): from 7 s (100 k-points, spin-polarised) to 26 s (864 k-points, spin-polarised) on 4 vCPUs (AMD EPYC), summing to 2.9 min.", "Our DFT code, r²SCAN single point, 14 runs (16 atoms, spin-polarised): from 9 s to 28 s (both of those: 256 k-points, light settings) on 16 vCPUs (AMD EPYC), summing to 4.1 min.", "Our DFT code, r²SCAN relaxation, 3 runs (spin-polarised): from 10 s (8 atoms, 400 k-points, 6 steps) to 26 s (16 atoms, 200 k-points, 6 steps) on 16 vCPUs (AMD EPYC), summing to 52 s.", "Our DFT code, r²SCAN single point (8 atoms, 512 k-points, spin-polarised, light settings): 82 s on 16 vCPUs (AMD EPYC).", "Our DFT code, r²SCAN single point with band energies (8 atoms, 864 k-points, bands at 187 k-points, spin-polarised): 16 s on 16 vCPUs (AMD EPYC).", "Together these used 2.0 vCPU-hours."]}}